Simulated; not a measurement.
{"formula": "Sr2GeO4", "space_group": "Pna2_1", "property": "point defect", "of": {"defect": "interstitial H"}, "method": {"name": "r²SCAN supercell at one k-point, searched from several starting structures in PBEsol, corrected for its size, and set against HSE06's band edges", "program": "VASP 6.6.1, with our DFT code for the band edges and the permittivity, and pydefect 0.10.1 for the correction", "known_error": "Hydrogen's levels were 0.07 eV from measured ones on average in eight semiconductors, though in wide gaps it came out deep where a shallow state is also seen; formation energies were 0.5 eV off for Schottky and Frenkel pairs, nearly all in halides, and a like calculation of neutral oxygen vacancies was 0.8 eV off."}, "notes": ["Charges from +1 to −1 were calculated, in a supercell of 112 atoms whose images lie 11.5 Å apart. There, at one mean-value k-point, away from Γ, VASP relaxed eleven defect structures with PBEsol, and then, with r²SCAN, the best at each charge that the defect held. A relaxation stops, often at its first step in the second functional, once it is predicted to gain under 4 meV more in the first or 8 meV in the second, and that gain is counted. One that runs out of steps may have up to 50 meV left. The size correction (after Kumagai and Oba) uses a static permittivity of 12.1 to 13.5 by axis.", "Only its likeliest places were calculated, so a lower one may have been missed. Only the nearest neighbours are listed, so longer bonds may be left out. HSE06 often makes so wide a gap too narrow, by a few tenths of an eV or, in the widest, by over 2 eV, so levels may lie further from one edge or both than is given, and one just inside the true gap may be missed. The edges' error also passes into the formation energies of charged states, and of those with a shallow or localised carrier.", "The remaining notes are on the crystal's structure and ground state.", "The gap in r²SCAN is typically 20 to 30% too narrow, by our tests."], "caution": "Some of these results are doubtful; see the notes after them.", "structure": {"cell": {"a": 14.306, "b": 5.877, "c": 9.936}, "sites": [["Sr", "4a", 0.0442, 0.2237, 0], ["Sr", "4a", 0.1209, 0.203, 0.3672], ["Sr", "4a", 0.1286, 0.728, 0.7721], ["Sr", "4a", 0.2035, 0.7088, 0.142], ["Ge", "4a", 0.0207, 0.2723, 0.6536], ["Ge", "4a", 0.2355, 0.7188, 0.486], ["O", "4a", 0.005, 0.0458, 0.7651], ["O", "4a", 0.0301, 0.4782, 0.2221], ["O", "4a", 0.0433, 0.7865, 0.0051], ["O", "4a", 0.1232, 0.82, 0.5186], ["O", "4a", 0.1364, 0.3313, 0.6134], ["O", "4a", 0.2025, 0.1444, 0.135], ["O", "4a", 0.2038, 0.4652, 0.9305], ["O", "4a", 0.2478, 0.5074, 0.3624]], "relaxed_in": "r²SCAN", "starting_structure": "a calculated one from the Materials Project"}, "values": {"host_band_gap_eV": 5.47, "stable_charges": [1, -1], "transition_levels": [{"charges": "+1/-1", "above_valence_band_eV": 3.84, "below_conduction_band_eV": 1.64}], "formation_energy_with_fermi_level_at_valence_band_top_eV": {"+1": -2.1, "-1": 5.58}, "formation_energy_with_fermi_level_in_mid_gap_eV": 0.64, "growth_for_these_energies": {"favours_the_defect": "most", "chemical_potentials_from_elements_at_0_K_eV": {"H": -0.71}, "in_equilibrium_with": ["H₂ gas at 1000 K and 1 bar"]}}, "ground_state": {"method": "r²SCAN", "program": "our DFT code", "energy_above_hull_meV_per_atom": 0, "magnetic_order": "none"}, "notes_on_the_results": {"notes": ["Aligned by the mean electrostatic potential, HSE06's valence-band top lies 0.80 eV below r²SCAN's, and its conduction-band bottom 0.21 eV above r²SCAN's, whose gap is 4.46 eV with the supercell's settings. Unless it is said below, a deep level stays put while those edges move, so its depth changes by that edge's shift.", "The level (+1/−1) takes more than one electron at once (negative U), and there the charge 0 lies 0.49 eV higher with its electron self-trapped (and its self-interaction taken out).", "At a charge of +1, it has 1 O at 1.04 Å. At a charge of −1, it has 1 Ge at 1.67 Å and 1 Sr at 2.41 Å.", "The following capture's numbers are only for information, and aren't settled, since one of its two states is never stable. At a charge of 0 the defect can capture a hole from the valence-band top, which frees 4.32 eV. The atoms then move, by 4.9 amu^½ Å in mass-weighted distance, and give 2.32 eV to phonons, so the emission peaks at 2.00 eV. Of that relaxation, 0.35 eV is the correction for the cell's size, mostly for the ions' polarisation beyond it. The motion and its forces are only those within the cell. By the forces that set off that motion, the phonons' mean energy is 62 meV, and so the Huang–Rhys factor is 37. That makes the band 0.90 eV wide at half its height in the cold, and 0.98 eV at 300 K. The two states' parabolas cross 0.43 eV up, which is the classical barrier to capture without light. Any error in HSE06's gap passes into these energies. This capture is at the level (+1/0), 4.32 eV above the valence-band top and 1.15 eV below the conduction-band bottom. That isn't among the levels above, since the state at a charge of 0 misses being stable by 0.49 eV where it comes nearest. In that state the electron traps itself. 35% of its orbital is on one Ge, with 45% in all on three O nearby. The Ge's 4 bonds to O, of 1.74 to 1.82 Å, lengthen by between 0.06 and 0.17 Å. The Ge moves 0.29 Å relative to those neighbours.", "With the Fermi level at the valence-band top, the formation energy is 2.23 eV at a charge of 0. By these runs that charge is never stable.", "H₂ is taken as no richer than at 1000 K and 1 bar, and all else is at 0 K. Steam and hydrogen's other gaseous compounds are counted only as solids at 0 K, so in a crystal that hydrogen reduces easily the true formation energy is higher. With the Fermi level less than 2.10 eV above the valence-band top its energy is below zero, so it would form until it had pushed the Fermi level back."]}, "run_times": {"this_property": ["Our DFT code, r²SCAN single point (56 atoms, 12 k-points): 36 s on 4 vCPUs (AMD EPYC).", "Our DFT code, HSE06 single point (56 atoms, 8 k-points): 2.8 min on 32 vCPUs (AMD EPYC).", "Our DFT code, r²SCAN single point with band energies (56 atoms, 30 k-points, bands at 4 k-points): 22 s on 16 vCPUs (AMD EPYC).", "Our DFT code, r²SCAN DFPT Γ-point phonons, permittivity and Born charges with their ground state (56 atoms, 12 k-points, further k-points of its own for the field's response): 6.8 min on 16 vCPUs (AMD EPYC).", "pydefect, finite-size charge corrections, 15 runs: 2 to 3 s each on 4 vCPUs, summing to 38 s.", "Its runs, timed or not, include those on the perfect crystal, and any on an element, but not those behind its hull of competing phases."]}}